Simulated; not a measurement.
{"formula": "KCaCrCl6", "space_group": "P-31c", "property": "magnetocrystalline anisotropy and orbital moments", "method": {"name": "r²SCAN with spin–orbit coupling, in the projected form, by second variation", "program": "dft", "known_error": "On insulators with first-row d³ or high-spin d⁵ ions in our tests, it missed the measured anisotropy by up to 0.35 meV per magnetic atom. On eight of those in the DFT code, second variation missed by up to 0.13 meV, which was half of that crystal's measured value, and gave the wrong sign for one with a tiny anisotropy. r²SCAN has no unique form for spins that can tilt. On 60 random magnets with small cells, in the DFT code but with older PAW data and coarser k-meshes, the spin–orbit part in its multicollinear form, which we trust less, differed from the projected form's by a median of 21%, and had the other sign for 6. In the projected form, second variation came within 10% of self-consistent runs for 56 of the 58 of those that had both."}, "notes": ["These values belong to the calculated collinear order, which may well not be the real one, and another order would have others.", "The anisotropy is for 0 K, and includes the dipolar energy. We haven't tested the orbital moments against measurements.", "The remaining notes are on the crystal's structure and ground state.", "In our tests on five chlorides and bromides, the gap in r²SCAN with a U was up to 1.5 eV too narrow.", "r²SCAN+U+rVV10 can choose the wrong magnetic order, or give one to a crystal that really has none."], "caution": "Some of these results are doubtful; see the notes after them.", "structure": {"cell": {"a": 6.688, "c": 12.854}, "sites": [["K", "2b", 0, 0, 0], ["Ca", "2c", "1/3", "2/3", 0.25], ["Cr", "2d", "2/3", "1/3", 0.25], ["Cl", "12i", 0.0398, 0.3871, 0.642]], "relaxed_in": "r²SCAN+U+rVV10 (U = 1 eV on Cr)", "starting_structure": "a calculated one from the Alexandria database"}, "values": {"anisotropy_constant_MJ_per_m3": -0.003, "anisotropy_energy_meV_per_magnetic_atom": -0.0047, "easy_plane_at_right_angles_to": "c", "direction_is_clear_of_the_known_error": false, "spin_magnetisation_T": 0.14, "orbital_moments_μB": {"spins along c": {"Cr": -0.017}, "spins along [1 −1 0]": {"Cr": -0.017}}}, "ground_state": {"method": "r²SCAN+U+rVV10", "program": "dft", "energy_above_hull_meV_per_atom": 28, "magnetic_order": "ferromagnetic", "kind_of_order_is_decided_in_this_method": false}, "notes_on_the_results": {"notes": ["Spin–orbit coupling is added to the collinear state by second variation. In r²SCAN the spin moments within atomic spheres are Cr 2.71 μB. This calculation leaves out the U, so its moments and gap differ from the ground state's. Without spin–orbit coupling, and on a rough k-mesh, the gap is about 2.9 eV.", "The spins come out lying in the plane at right angles to c. Along c they cost 0.0047 meV per magnetic atom more, so K = −0.0030 MJ/m³. K is less than semilocal functionals usually miss by in an insulator, so which direction is easier isn't settled.", "In meV per magnetic atom, the energy along [1 −1 0] less that along c is made of −0.0032 from spin–orbit coupling in second variation and −0.0015 from the dipolar fields between the atoms (without a sample's shape). Half the change in each element's spin–orbit energy is K +0.0000, Ca +0.0002, Cr −0.0050, Cl +0.0016. That splits what two elements cause together equally between them, and would add up to the first part if second order were exact.", "Orbital moments are means over a site's atoms, projected on orthogonalised (Löwdin) atomic orbitals, in second variation, and positive where parallel to the atom's spin.", "The anisotropy field 2|K|/M would be 0.054 T, but no field, magnetic hardness or energy product is given as a value, since K's sign isn't settled.", "The dipolar part is summed over the spin density of the run without spin–orbit coupling. It leaves out each atom's field on itself, taking an atom to be all the points that lie nearest to it. With touching spheres as the atoms, it would be −0.0018 meV per magnetic atom, in place of −0.0015.", "In its projected form, r²SCAN sees the spin density only along the direction that is being tested, so a tilt of the spins away from that direction has no exchange field.", "The finest k-mesh has 256 points, with a smearing of 0.05 eV. The directions are compared by their free energies at that smearing. The PAW data and the cutoff, of 528 eV, are the defaults of the DFT code.", "The remaining notes are on the crystal's structure and ground state.", "The magnetic order is undecided, since the lowest states are too close to rank with confidence."]}, "run_times": {"this_property": ["r²SCAN single point (18 atoms, 32 k-points, spin-polarised): 52 s on 4 vCPUs (Intel Xeon).", "NumPy and SciPy, dipolar sum over the spin density: 43 s on 4 vCPUs (Intel Xeon).", "r²SCAN single point with force-theorem magnetic anisotropy, continued from the converged state, 2 runs (18 atoms, 32 k-points, spin-polarised): 2.4 min and 5.9 min (256-point k-mesh for the non-self-consistent bands) on 4 vCPUs (Intel Xeon).", "Together these used 40 vCPU-minutes."]}}